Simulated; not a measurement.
{"formula": "BiSBr", "space_group": "Pnma", "property": "relaxed structure and ground state", "method": {"name": "BLYP", "program": "dft", "in_general": "The crystal is relaxed with density functional theory in a plane-wave PAW code, using BLYP, a GGA functional, with spin. DFT starts from a learned potential's guess (PET-MAD or PET-OMat) where that lies near the starting structure, and from the starting structure too where the guess goes far. A few collinear magnetic orders are tried wherever a moment survives, and the relaxation keeps the starting symmetry unless such an order lowers it. All this is at 0 K, for perfectly ordered crystals, without zero-point energy, spin–orbit coupling, a Hubbard U or long-range dispersion forces.", "caveats": ["Spin–orbit coupling, which is left out, may narrow this gap. In our tests on 266 insulators with bismuth, pooled over methods from PBE and r²SCAN to hybrids and G₀W₀, it took 0.45 eV off the gap in the median, and up to 1.7."]}, "caution": "Some of these results are doubtful; see the notes after them.", "structure": {"cell": {"a": 8.884, "b": 4.215, "c": 13.398}, "sites": [["Bi", "4c", 0.0523, 0.25, 0.1212], ["S", "4c", 0.3269, 0.25, 0.5056], ["Br", "4c", 0.114, 0.25, 0.7556]], "relaxed_in": "BLYP", "starting_structure": "a calculated one from the Materials Project", "before_relaxation": {"space_group": "Pnma", "cell": {"a": 8.39, "b": 4.085, "c": 10.011}, "sites": [["Bi", "4c", 0.128, 0.25, 0.1326], ["S", "4c", 0.3347, 0.25, 0.4524], ["Br", "4c", 0.0126, 0.25, 0.6789]]}}, "values": {"volume_Å3_per_atom": 41.81, "density_g_per_cm3": 4.25, "formation_energy_eV_per_atom": -0.543, "band_gap_eV": 1.78, "least_direct_gap_eV": 1.81, "magnetic_order": "none"}, "notes_on_the_results": {"notes": ["Relaxed BiSBr: space group Pnma, 12 atoms in the primitive cell, 41.81 Å³ per atom, 4.25 g/cm³", "Neighbours: Bi has 3 S (1 at 2.63 and 2 at 2.83 Å) and 2 Br at 3.06 Å [BiS₃Br₂ square pyramid]. S has 3 Bi (1 at 2.63 and 2 at 2.83 Å). Br has 2 Bi at 3.06 Å (87° apart). The shortest Bi–Bi distance is 3.98 Å.", "The strongest bonds, judged by their lengths, form chains, and the shortest contact between those is S–Br at 3.85 Å.", "DFT ends in this structure from a learned potential's guess, which lay near the starting structure.", "Formation energy: −0.543 eV per atom, from rhombohedral Bi (space group R-3m), orthorhombic S₈ (space group Fddd) and solid Br₂ (space group Cmce).", "Magnetism: no moments survive from a start with parallel spins.", "Band gap (BLYP): 1.78 eV, indirect, from a point near k = (0, 0.17, 0) to Γ. At their nearest, the two edges' k-points lie 0.25 Å⁻¹ apart. The least direct gap is 1.81 eV, at Γ. Spin–orbit coupling, which is left out, may narrow this gap. In our tests on 266 insulators with bismuth, pooled over methods from PBE and r²SCAN to hybrids and G₀W₀, it took 0.45 eV off the gap in the median, and up to 1.7. Here k is in the reciprocal axes of the conventional cell."], "on_the_method": {"caveats": ["Its layers, chains or molecules are all but unbound in this functional, so its volume probably depends on where the relaxation stopped."]}}, "run_times": {"this_calculation": ["BLYP single point (12 atoms, 36 k-points, spin-polarised): 19 s on 4 vCPUs (Intel Xeon).", "BLYP relaxation, unconverged (12 atoms, 36 k-points, 30 steps): 3.5 min on 4 vCPUs (Intel Xeon).", "BLYP relaxation (12 atoms, 20 k-points, 2 steps): 14 s on 4 vCPUs (Intel Xeon).", "BLYP relaxation (12 atoms, 72 k-points, 2 steps): 8 s on 16 vCPUs (Intel Xeon).", "BLYP single point with band energies, 2 runs (12 atoms, 20 k-points): 9 s (bands at 13 k-points) and 25 s (bands at 61 k-points) on 4 vCPUs (Intel Xeon).", "Together these used 20 vCPU-minutes."]}}